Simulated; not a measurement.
{"formula": "Y3Fe4GaO12", "space_group": "I-42d", "property": "refractive index and optical absorption", "method": {"name": "r²SCAN+U by independent particles, moved to HSE06's gap, without excitons, local fields, phonons or spin–orbit coupling", "program": "dft", "known_error": "We have no test on magnets, and in our tests on 54 other crystals with direct gaps over 1.2 eV, it missed the refractive index measured below the gap by 3% on average."}, "notes": ["In a magnet one shift for all transitions is crude, and those within an ion's own shell, which colour many such crystals, are missing.", "The onsets share the error of HSE06's gap. In our tests on 44 magnetic insulators of 3d metals, HSE06 missed the measured gap, mostly an edge of absorption, by 0.7 eV on average, and was usually too wide.", "The remaining notes are on the crystal's structure and ground state.", "In our tests on oxides, the gap in r²SCAN with a U missed measured ones by 0.5 eV on average, and was about as often too wide as too narrow.", "r²SCAN+U can choose the wrong magnetic order, or give one to a crystal that really has none."], "values": {"refractive_index_at_long_wavelengths": 2.05, "electronic_permittivity": 4.2, "refractive_index_at_589_nm": 2.11, "birefringence_at_long_wavelengths": 0.004, "birefringence_at_589_nm": 0.004, "abbe_number": 23, "onset_of_direct_absorption_at_1_per_μm_eV": 4.06, "onset_above_band_gap_eV": 0.41, "onset_of_direct_absorption_at_10_per_μm_eV": 4.22, "direct_absorption_at_589_nm_per_μm": 0, "efficiency_of_an_ideal_solar_cell_0.5_μm_thick_by_direct_absorption_percent": 0.0}, "structure": {"cell": {"a": 12.371, "c": 12.388}, "sites": [["Y", "8c", 0, 0, 0.2498], ["Y", "8d", 0.1248, 0.25, 0.125], ["Y", "8d", 0.6261, 0.25, 0.125], ["Fe", "4a", 0, 0, 0], ["Fe", "4b", 0, 0, 0.5], ["Fe", "8d", 0.3753, 0.25, 0.125], ["Fe", "16e", -0.0006, 0.2492, 0.8745], ["Ga", "8d", 0.8754, 0.25, 0.125], ["O", "16e", 0.0264, 0.1931, 0.7242], ["O", "16e", 0.0277, 0.6933, 0.0268], ["O", "16e", 0.0565, 0.0998, 0.4014], ["O", "16e", 0.0569, 0.5992, 0.3483], ["O", "16e", 0.1519, 0.2215, 0.932], ["O", "16e", 0.1507, 0.723, 0.818]], "relaxed_in": "r²SCAN+U (U = 2.5 eV on Fe)", "starting_structure": "a calculated one from the Materials Project"}, "ground_state": {"method": "r²SCAN+U", "program": "dft", "energy_above_hull_meV_per_atom": 0, "magnetic_order": "ferrimagnetic"}, "notes_on_the_results": {"notes": ["Every transition is moved up by 1.06 eV, which makes the least direct gap 3.66 eV, as in HSE06. That is also its band gap.", "The transition across r²SCAN+U's least direct gap, at Γ, is forbidden or nearly so: its Kane energy 2|p|²/m is under 0.01 eV. The first transition at that point whose mean Kane energy is 1 eV or more lies 0.73 eV higher.", "Direct absorption that is under 1 per μm, but can still matter in a thick piece, begins at the least direct gap of 3.66 eV.", "Up to 11 eV, the mean ε₂, smoothed by 0.1 eV, has peaks of 4.0 at 5.4 eV and 3.6 at 6.3 eV."]}, "run_times": {"this_property": ["HSE06 single point (80 atoms, 4 k-points, spin-polarised): 73 s on 32 vCPUs (AMD EPYC).", "r²SCAN+U single point with independent-particle optics (80 atoms, 45 k-points, 718 bands, k·p interpolation between the k-points, spin-polarised): 11 min on 16 vCPUs (Intel Xeon).", "r²SCAN+U single point with independent-particle optics (80 atoms, 45 k-points, 1 k-point for the optics, 258 empty bands, spin-polarised): 12 min on 16 vCPUs (Intel Xeon).", "Together these used 6.7 vCPU-hours."]}}